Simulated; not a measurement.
{"formula": "Bi3NbO7", "space_group": "C222_1", "property": "effective masses", "method": {"name": "r²SCAN without spin–orbit coupling or phonons, as the bare bands' conductivity masses, averaged over each edge's carriers at 300 K", "program": "The DFT code and BoltzTraP2 26.3.1", "known_error": "Without spin–orbit coupling, masses in compounds of Tl, Pb, Bi, Po or At can be far off, and in our tests on two lead chalcogenides were about four times the measured ones or more."}, "notes": ["A carrier's mass is the harmonic mean over directions.", "The distance to the next band is the least at one k-point, among the states within 0.1 eV of the edge.", "Spin–orbit coupling on its heavy atoms can change the masses markedly.", "Coordinates of k are in the reciprocal axes of the conventional cell.", "The remaining notes are on the crystal's structure and ground state.", "With spin–orbit coupling a gap in r²SCAN is usually too narrow, so it needn't be nearer the real one than the gap without."], "caution": "The crystal's structure or ground state is in some doubt; see the notes after the results.", "values": {"electron_mass_mₑ": 0.81, "electron_masses_by_direction_mₑ": {"along c": 0.48, "along a": 1.2, "along b": 1.3}, "electron_density_of_states_mass_mₑ": 0.79, "effective_density_of_conduction_states_at_300_K_per_cm3": 1.8e+19, "conduction_bottom_at": "zone-boundary point k = (0, 1, 0)", "distance_to_the_next_conduction_band_eV": 0.29, "hole_mass_mₑ": 2.5, "hole_masses_by_direction_mₑ": {"along a": 1.6, "along b": 2.6, "along c": 4.7}, "hole_density_of_states_mass_mₑ": 5.6, "effective_density_of_valence_states_at_300_K_per_cm3": 3.3e+20, "valence_top_at": "zone-boundary point k = (0.5, 0.5, 0)", "distance_to_the_next_valence_band_eV": 0.0}, "structure": {"cell": {"a": 7.881, "b": 10.914, "c": 7.612}, "sites": [["Bi", "4a", 0.049, 0, 0], ["Bi", "8c", 0.2381, 0.2564, 0.7586], ["Nb", "4a", 0.5067, 0, 0], ["O", "4b", 0, 0.1354, 0.25], ["O", "4b", 0, 0.5543, 0.25], ["O", "4b", 0, 0.8622, 0.25], ["O", "8c", 0.1601, 0.3701, 0.0537], ["O", "8c", 0.2039, 0.3849, 0.4616]], "relaxed_in": "r²SCAN", "starting_structure": "a calculated one from the Alexandria database"}, "ground_state": {"method": "r²SCAN", "program": "dft", "energy_above_hull_meV_per_atom": 17, "magnetic_order": "none"}, "notes_on_the_results": {"notes": ["The remaining notes are on the crystal's structure and ground state.", "The crystal lies 17 meV per atom above another structure of this formula, one built by analogy with a form of Sm₃NbO₇, in space group P-1.", "Without spin–orbit coupling, a wide gap in r²SCAN of an oxide of Bi is typically within about 10% of the measured edge of absorption."]}, "run_times": {"this_property": ["r²SCAN single point with band energies, 5 runs (22 atoms, 36 k-points): from 13 s (bands at 39 k-points) to 55 s (bands at 320 k-points) on 16 vCPUs (AMD EPYC), summing to 3.0 min.", "BoltzTraP2, band interpolation and Boltzmann transport (22 atoms, 6 bands, 478 irreducible k-points): 5 s on 4 vCPUs (AMD EPYC).", "Together these used 48 vCPU-minutes."]}}